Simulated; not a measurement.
{"formula": "Y6SbAs3P2", "space_group": "C2/m", "property": "electric field gradients and quadrupole couplings", "method": {"name": "r²SCAN", "program": "dft", "known_error": "In our tests on 74 crystals, 83 quadrupole couplings of various elements lay typically 10% from the measured ones, and within 25% four times in five, though small ones can be far off."}, "notes": ["The gradients are for atoms at rest. Vzz is the tensor's principal value of largest size. A coupling is the size of eQVzz/h, for the isotope's tabulated quadrupole moment Q (Stone, IAEA, INDC(NDS)-0833, 2021). A site's number counts its element's sites in the structure's order.", "Spin–orbit coupling is left out, which can move the gradients at and beside Sb. In our tests it moved some heavy elements' by next to nothing, and Bi's in Bi₂Se₃ by over half."], "caution": "Some of these results are doubtful; see the notes after them.", "structure": {"cell": {"a": 18, "b": 4.125, "c": 8.285, "beta": 103.17}, "sites": [["Y", "4i", 0.1694, 0, 0.5801], ["Y", "4i", 0.1723, 0, 0.0916], ["Y", "4i", 0.4974, 0, 0.7361], ["Sb", "2a", 0, 0, 0], ["As", "2c", 0, 0, 0.5], ["As", "4i", 0.3347, 0, 0.1683], ["P", "4i", 0.332, 0, 0.6641]], "relaxed_in": "r²SCAN", "starting_structure": "a calculated one from the Alexandria database"}, "values": {"sites": {"Y1": {"Vzz_1e21_V_per_m2": -0.08, "asymmetry": 0.52}, "Y2": {"Vzz_1e21_V_per_m2": -1.77, "asymmetry": 0.06}, "Y3": {"Vzz_1e21_V_per_m2": 1.55, "asymmetry": 0.08}, "Sb": {"Vzz_1e21_V_per_m2": -1.02, "asymmetry": 0.76, "isotope": "121Sb", "quadrupole_coupling_size_MHz": 13.4, "highest_NQR_line_MHz": 3.7}, "As1": {"Vzz_1e21_V_per_m2": 2.48, "asymmetry": 0.38, "Vzz_axis": "towards a neighbouring Y", "isotope": "75As", "quadrupole_coupling_size_MHz": 18.6, "highest_NQR_line_MHz": 9.54}, "As2": {"Vzz_1e21_V_per_m2": -1.38, "asymmetry": 0.27, "Vzz_axis": "towards a neighbouring Y", "isotope": "75As", "quadrupole_coupling_size_MHz": 10.4, "highest_NQR_line_MHz": 5.26}, "P": {"Vzz_1e21_V_per_m2": -0.23, "asymmetry": 0.62}}}, "ground_state": {"method": "r²SCAN", "program": "dft", "energy_above_hull_meV_per_atom": 30, "magnetic_order": "none"}, "notes_on_the_results": {"notes": ["By Löwdin's projections, As1's p orbital along the axis of Vzz holds 1.36 electrons, and the two across it 1.36 each on average; As2's p orbital along the axis of Vzz holds 1.37 electrons, and the two across it 1.36 each on average. These counts move charge from anions to cations, so they compare only between sites with like neighbours, and to about 0.03 electron. In our tests an imbalance of under 0.2 electron followed the gradient poorly.", "At Y1, Y2, Y3, Sb and P, a coarser mesh of k-points may change the gradient by up to a quarter, or by 0.04 × 10²¹ V/m² where it is small."]}, "run_times": {"this_property": ["r²SCAN single point with electric field gradients, 2 runs (12 atoms): 9 s (288 k-points) and 25 s (648 k-points) on 16 vCPUs (AMD EPYC).", "r²SCAN single point (12 atoms, 288 k-points): 16 s on 16 vCPUs (AMD EPYC).", "Together these used 13 vCPU-minutes."]}}